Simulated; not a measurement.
{"formula": "Sr3Ni4Cu4", "space_group": "I-43m", "property": "electric field gradients and quadrupole couplings", "method": {"name": "r²SCAN", "program": "our DFT code", "known_error": "In our tests on 74 crystals, 83 quadrupole couplings of various elements lay typically 10% from the measured ones, and within 25% four times in five, though small ones can be far off."}, "notes": ["The gradients are for atoms at rest. Vzz is the tensor's principal value of largest size. A coupling is the size of eQVzz/h, for the isotope's tabulated quadrupole moment Q (Stone, IAEA, INDC(NDS)-0833, 2021).", "The gradient at Ni is less sure than the known error says. In our repeats of gradients over 0.3 × 10²¹ V/m² that passed our other checks, our DFT code's and VASP's sizes differed by over a quarter at 17 of 48 sites of Ni and 12 of 44 of Ir, against 4% of all others."], "caution": "Some of these results are doubtful; see the notes after them.", "structure": {"cell": {"a": 7.387}, "sites": [["Sr", "6b", 0, 0.5, 0.5], ["Ni", "8c", 0.1156, 0.1156, 0.1156], ["Cu", "8c", 0.3022, 0.3022, 0.3022]], "relaxed_in": "r²SCAN", "starting_structure": "a calculated one from the Alexandria database"}, "values": {"sites": {"Sr": {"Vzz_1e21_V_per_m2": -8.04, "asymmetry": 0.0, "isotope": "87Sr", "quadrupole_coupling_size_MHz": 59.3, "highest_NQR_line_MHz": 9.88}, "Ni": {"Vzz_1e21_V_per_m2": -1.54, "asymmetry": 0.0, "isotope": "61Ni", "quadrupole_coupling_size_MHz": 6.02, "highest_NQR_line_MHz": 3.01}, "Cu": {"Vzz_1e21_V_per_m2": -5.33, "asymmetry": 0.0, "Vzz_axis": "along ⟨111⟩ (towards a neighbouring Ni)", "isotope": "63Cu", "quadrupole_coupling_size_MHz": 28.3, "highest_NQR_line_MHz": 14.2}}}, "ground_state": {"method": "r²SCAN", "program": "our DFT code", "energy_above_hull_meV_per_atom": 46, "magnetic_order": "none"}, "notes_on_the_results": {"notes": ["Among the atoms of Cu, Vzz lies along 4 different directions.", "By Löwdin's projections, Cu's d orbitals hold 9.76 electrons, and dxy + dx²−y² − (dxz + dyz)/2 − dz² is +0.03, with z along the axis of Vzz. These counts move charge from anions to cations, so they compare only between sites with like neighbours, and to about 0.03 electron. A positive imbalance makes Vzz more positive, but uneven p orbitals, which aren't counted, often outweigh it.", "At Sr and Ni, a coarser mesh of k-points may change the gradient by up to a quarter, or by 0.04 × 10²¹ V/m² where it is small.", "The remaining notes are on the crystal's structure and ground state.", "The ground state's bands, in r²SCAN, touch or overlap only slightly, and that functional can close a real gap."]}, "run_times": {"this_property": ["Our DFT code, r²SCAN single point with electric field gradients, 2 runs (11 atoms): 23 s (8×8×8 k-mesh) and 31 s (10×10×10 k-mesh) on 4 vCPUs (AMD EPYC).", "Our DFT code, r²SCAN single point (11 atoms, 8×8×8 k-mesh): 30 s on 4 vCPUs (AMD EPYC).", "Together these used 5.6 vCPU-minutes."]}}